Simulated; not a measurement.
{"series": "Capture at the (0/-1) level of Na_Zn in wurtzite ZnO, alone and with a neighbouring defect", "what_changes": "the neighbour", "about": "These values are gathered from the members' own records, and the series may have further members that aren't given here. A pair of members is compared in the methods that have both. The methods disagree on it if two put it in opposite orders, each by more than any stated margin, and it's otherwise too close to tell if one is within that margin. Signs are counted likewise. A percentage is null where the mean size is within the margin. Agreement between methods doesn't show that they're right.", "quantities": [{"quantity": "the level above the valence band, in eV", "methods_and_checks": ["DFT, in supercells of 120 to 224 sites, with the screened hybrid HSE06, r²SCAN with 1/ε∞ of exact exchange (DD-r²SCAN), the middle-range hybrid HISS and plain r²SCAN. Each has its own band edges and its own curves, along the line between the two charges' minima. A small v is a vacancy. HSE06's levels passed their lab check, missing 55 measured ones, mostly in Si, Ge and GaN, by 0.13 eV on average (10% of the gap), while HISS's and r²SCAN's failed it. HSE06's differences within a host missed by 0.14 eV, nearly their own mean size, its only three in oxides were about 0.4 eV too shallow, and no gate oxide or silicon nitride was checked."], "members": [{"member": "Na_Zn–v_O", "note": "0 is never the stable charge.", "HSE06": 1.99, "DD-r²SCAN": 2.53, "HISS": 2.65, "r²SCAN": 1.0}, {"member": "Na_Zn–v_Zn", "note": "-1 is never the stable charge.", "HSE06": 1.24, "DD-r²SCAN": 1.66, "HISS": 1.68, "r²SCAN": 0.27}, {"member": "N_O–Na_Zn", "note": "0 is never the stable charge.", "HSE06": 0.84, "DD-r²SCAN": 1.29, "HISS": 1.32, "r²SCAN": 0.25}, {"member": "Mg_Zn–Na_Zn", "HSE06": 0.09, "DD-r²SCAN": 0.58}, {"member": "Na_Zn–S_O", "note": "0 is never the stable charge. Its own record has further notes.", "HSE06": 0.68, "DD-r²SCAN": 1.1, "HISS": 1.13}, {"member": "Cu_Zn–Na_Zn", "HSE06": 0.69, "DD-r²SCAN": 1.09, "HISS": 0.81, "r²SCAN": 0.43}, {"member": "Ag_Zn–Na_Zn", "HSE06": 0.66, "r²SCAN": 0.19}]}, {"quantity": "the mean of the two charges' relaxation energies, in eV", "methods_and_checks": ["DFT, in supercells of 120 to 224 sites, with the screened hybrid HSE06, r²SCAN with 1/ε∞ of exact exchange (DD-r²SCAN), the middle-range hybrid HISS and plain r²SCAN. Each has its own band edges and its own curves, along the line between the two charges' minima. A small v is a vacancy. These missed their lab check: 20 in HSE06, mostly in GaN, were too large by 0.17 eV on average (53% of their mean), as an offset and not a factor, though changes within a host were good to 28%."], "members": [{"member": "Na_Zn–v_O", "note": "0 is never the stable charge.", "HSE06": 1.06, "DD-r²SCAN": 1.14, "HISS": 1.23, "r²SCAN": 0.89}, {"member": "Na_Zn–v_Zn", "note": "-1 is never the stable charge. HSE06's and r²SCAN's rest on an extended curve.", "HSE06": 1.44, "DD-r²SCAN": 1.41, "HISS": 1.65}, {"member": "N_O–Na_Zn", "note": "0 is never the stable charge. r²SCAN's rests on an extended curve.", "HSE06": 0.72, "DD-r²SCAN": 0.85, "HISS": 1.03, "r²SCAN": 0.28}, {"member": "Mg_Zn–Na_Zn", "note": "HSE06's, DD-r²SCAN's and HISS's rest on an extended curve.", "DD-r²SCAN": 0.88, "HISS": 1.02}, {"member": "Na_Zn–S_O", "note": "0 is never the stable charge. Its own record has further notes.", "HSE06": 0.55, "DD-r²SCAN": 0.63, "HISS": 0.72}, {"member": "Cu_Zn–Na_Zn", "note": "HSE06's and r²SCAN's rest on an extended curve.", "HSE06": 0.68, "DD-r²SCAN": 0.76, "HISS": 0.81, "r²SCAN": 0.4}, {"member": "Ag_Zn–Na_Zn", "note": "r²SCAN's rests on an extended curve.", "r²SCAN": 0.27}]}, {"quantity": "the classical barrier to capturing an electron, in eV, where the level is in the gap and the curves give one under 2.5", "methods_and_checks": ["DFT, in supercells of 120 to 224 sites, with the screened hybrid HSE06, r²SCAN with 1/ε∞ of exact exchange (DD-r²SCAN), the middle-range hybrid HISS and plain r²SCAN. Each has its own band edges and its own curves, along the line between the two charges' minima. A small v is a vacancy. These missed their lab check: half of 16 in HSE06 were 0.12 to 2.3 eV where the measured activation energy is under 0.09, so a high one doesn't show that the real capture is slow."], "members": [{"member": "Na_Zn–v_O", "note": "0 is never the stable charge.", "HSE06": 0.07, "DD-r²SCAN": 0.02, "HISS": 0.04}, {"member": "Na_Zn–v_Zn", "note": "-1 is never the stable charge.", "HSE06": 0.01, "DD-r²SCAN": 0.0, "HISS": 0.0, "r²SCAN": 0.01}, {"member": "N_O–Na_Zn", "note": "0 is never the stable charge. r²SCAN's rests on an extended curve."}, {"member": "Mg_Zn–Na_Zn"}, {"member": "Na_Zn–S_O", "note": "0 is never the stable charge. Its own record has further notes."}, {"member": "Cu_Zn–Na_Zn", "note": "HISS's rests on an extended curve.", "r²SCAN": 0.07}, {"member": "Ag_Zn–Na_Zn", "note": "HSE06's and r²SCAN's rest on an extended curve."}]}, {"quantity": "the classical barrier to capturing a hole, in eV, where the level is in the gap and the curves give one under 2.5", "methods_and_checks": ["DFT, in supercells of 120 to 224 sites, with the screened hybrid HSE06, r²SCAN with 1/ε∞ of exact exchange (DD-r²SCAN), the middle-range hybrid HISS and plain r²SCAN. Each has its own band edges and its own curves, along the line between the two charges' minima. A small v is a vacancy. These missed their lab check: half of 16 in HSE06 were 0.12 to 2.3 eV where the measured activation energy is under 0.09, so a high one doesn't show that the real capture is slow."], "members": [{"member": "Na_Zn–v_O", "note": "0 is never the stable charge. DD-r²SCAN's and r²SCAN's rest on an extended curve.", "r²SCAN": 0.01}, {"member": "Na_Zn–v_Zn", "note": "-1 is never the stable charge. HSE06's, DD-r²SCAN's, HISS's and r²SCAN's rest on an extended curve.", "HSE06": 0.0, "DD-r²SCAN": 0.01, "HISS": 0.0, "r²SCAN": 0.04}, {"member": "N_O–Na_Zn", "note": "0 is never the stable charge. HSE06's, DD-r²SCAN's, HISS's and r²SCAN's rest on an extended curve.", "HSE06": 0.04, "HISS": 0.09, "r²SCAN": 0.0}, {"member": "Mg_Zn–Na_Zn", "note": "HSE06's, DD-r²SCAN's and HISS's rest on an extended curve.", "DD-r²SCAN": 0.01, "HISS": 0.04}, {"member": "Na_Zn–S_O", "note": "0 is never the stable charge. Its own record has further notes. HSE06's, DD-r²SCAN's and HISS's rest on an extended curve.", "HSE06": 0.03, "HISS": 0.09}, {"member": "Cu_Zn–Na_Zn", "note": "HSE06's, DD-r²SCAN's, HISS's and r²SCAN's rest on an extended curve.", "HSE06": 0.0, "DD-r²SCAN": 0.07, "HISS": 0.0, "r²SCAN": 0.0}, {"member": "Ag_Zn–Na_Zn", "note": "HSE06's and r²SCAN's rest on an extended curve.", "HSE06": 0.01, "r²SCAN": 0.0}]}]}